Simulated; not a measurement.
{"formula": "Ti6MnAl2", "space_group": "P-62m", "property": "electric field gradients and quadrupole couplings", "method": {"name": "r²SCAN", "program": "dft", "known_error": "In our tests on 74 crystals, none a known magnet or with a U, 83 quadrupole couplings lay typically 10% from the measured ones, but small ones can be far off, and in four salts with nearly degenerate d orbitals Fe's Mössbauer splittings were mostly 1.6 to 3 times too large."}, "notes": ["The gradients are for atoms at rest. Vzz is the tensor's principal value of largest size. A coupling is the size of eQVzz/h, for the isotope's tabulated quadrupole moment Q (Stone, IAEA, INDC(NDS)-0833, 2021). A site's number counts its element's sites in the structure's order.", "The remaining notes are on the crystal's structure and ground state.", "r²SCAN can give a metal moments that are too large, or that the real one lacks, and can choose the wrong order."], "caution": "Some of these results are doubtful; see the notes after them.", "values": {"sites": {"Ti1": {"Vzz_1e21_V_per_m2": -3.88, "asymmetry": 0.76, "isotope": "49Ti", "quadrupole_coupling_size_MHz": 23.2, "highest_NQR_line_MHz": 4.66}, "Ti2": {"Vzz_1e21_V_per_m2": -0.95, "asymmetry": 0.34, "isotope": "49Ti", "quadrupole_coupling_size_MHz": 5.66, "highest_NQR_line_MHz": 1.2}, "Mn": {"Vzz_1e21_V_per_m2": 7.08, "asymmetry": 0.05, "isotope": "55Mn", "quadrupole_coupling_size_MHz": 56.5, "highest_NQR_line_MHz": 16.9}, "Al": {"Vzz_1e21_V_per_m2": 3.08, "asymmetry": 0.06, "Vzz_axis": "along c (towards a neighbouring Al)", "isotope": "27Al", "quadrupole_coupling_size_MHz": 10.9, "highest_NQR_line_MHz": 3.27}}}, "structure": {"cell": {"a": 7.492, "c": 3.05}, "sites": [["Ti", "3f", 0.3741, 0, 0], ["Ti", "3g", 0.7366, 0, 0.5], ["Mn", "1a", 0, 0, 0], ["Al", "2d", "1/3", "2/3", 0.5]], "relaxed_in": "r²SCAN", "starting_structure": "a calculated one from the Alexandria database"}, "ground_state": {"method": "r²SCAN", "program": "dft", "energy_above_hull_meV_per_atom": 83, "magnetic_order": "antiferromagnetic"}, "notes_on_the_results": {"notes": ["By Löwdin's projections, Al's p orbital along the axis of Vzz holds 0.76 electrons, and the two across it 1.00 each on average. These counts move charge from anions to cations, so they compare only between sites with like neighbours, and to about 0.03 electron. In our tests such counts followed large changes of a gradient, but not always those of about 10%.", "At Ti1, Ti2 and Mn, a coarser mesh of k-points may change the gradient by up to a quarter, or by 0.04 × 10²¹ V/m² where it is small.", "The gradients are those of the magnetic state, whose order, uneven filling of the orbitals or slight distortion can give a site a gradient or an asymmetry that the structure's symmetry forbids. Where it makes a site's atoms differ, the largest is given. Vzz runs from −0.95 to −0.92 at Ti2. An NQR line leaves out the hyperfine field of that order, which would split it.", "The remaining notes are on the crystal's structure and ground state.", "A non-collinear magnetic order, of which none was calculated, is likely to be lower.", "In its magnetic order, a distortion shifts atoms by up to 0.01 Å, which is averaged out in the structure that is given."]}, "run_times": {"this_property": ["r²SCAN single point with electric field gradients, 2 runs (18 atoms, spin-polarised): 78 s (300 k-points) and 2.1 min (768 k-points) on 16 vCPUs (AMD EPYC).", "r²SCAN single point (18 atoms, 300 k-points, spin-polarised): 94 s on 16 vCPUs (AMD EPYC).", "Together these used 80 vCPU-minutes."]}}